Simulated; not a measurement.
{"material": "amorphous SiO₂/largely crystalline HfO₂ with an oxide layer of 75% Sc and 25% V", "family": "dipole layers between amorphous silica and largely crystalline hafnia", "design": {"dopant": "V", "codopant": "Sc", "share": 75}, "added_cations_1e14_per_cm2": {"Sc": 5.44, "V": 1.81}, "method": "Learned potentials made this structure. NEP89 quenched the two films, and PET-MAD relaxed them, and then, with every mass set to 25 u, melted the middle of the stack at 5000 K, held it at 3200 K for 4.5 ps, cooled it to 1400 K in 9 ps and then to 100 K, and relaxed it. r²SCAN at 500 eV (PAW, Γ point, dipole correction) then relaxed it for up to 12 steps, towards 0.12 eV/Å. Atoms tagged 0 stayed where the potentials put them, and those tagged 2 moved as one body. The undoped stacks' and crystalline oxides' values were calculated beforehand in the DFT code, with the same PAW files. A threshold shift is the vacuum step of a blank, which is the same stack with a layer of HfO₂, less this stack's.", "check_against_measurements": "This method missed its check: for six elements, differences between mean shifts were 0.32 V off, where 0.25 was allowed and predicting no change gives 0.44. That supports a large change's direction, and not its size. The other quantities are unchecked. Measured with Sc alone, in other stacks: −0.05 V for a whole film of its oxide, with fixed charge taken out (Adachi et al., ECS Transactions 11(4), 157, 2007). No measured shift was compared for V.", "limits": "There is no silicon channel, gate metal or fixed charge, and the layer was put at the interface by hand. The potentials have no explicit long-range electrostatics. PET-MAD's energies favour large dipoles more than r²SCAN's do, so it probably exaggerates differences between layers. The slab's free faces can set its gap. The melt's height is fixed by an assumed volume for each oxide, which the added thickness mostly repeats.", "note": "This is one small glass. Its step scatters from glass to glass by 0.6 to 1.2 V, depending on the layer, so only the mean of many is a prediction. A state's shares are as the DFT code divides it among the atoms, and another division would give other shares.", "zero_of_the_shifts": "The blank only adds HfO₂ to HfO₂, which should shift nothing, yet its vacuum step lies 0.26 ± 0.05 V from that of the stack with no layer, for an unknown cause. So the zero of these shifts is unsure by about that much, and those from the blank were mostly more negative than the measured ones. This layer's mean shift is negative from the blank and positive from the stack with no layer, so the calculation doesn't show which way it moves a threshold.", "threshold_shift_of_all_cells_V": {"mean": -0.195, "standard_error": 0.083, "cells": 126, "mean_from_the_stack_with_no_layer": 0.074}, "r2SCAN": {"vacuum_step_hafnia_less_silica_eV": -0.618, "slab_gap_eV": 2.88, "highest_filled_state_shares": {"Si": 0.0, "O": 0.94, "Hf": 0.05, "V": 0.0, "Sc": 0.0}, "lowest_empty_state_shares": {"Si": 0.0, "O": 0.28, "Hf": 0.06, "V": 0.66, "Sc": 0.0}, "threshold_shift_V": -0.908, "largest_force_left_eV_per_angstrom": 0.224, "dopants": {"Sc": {"effective_coordination_number": 4.9, "oxygen_bond_angstrom": 2.062, "share_of_its_oxygens_on_Si": 0.4, "share_of_its_oxygens_on_Hf": 0.72}, "V": {"effective_coordination_number": 3.95, "oxygen_bond_angstrom": 1.732, "share_of_its_oxygens_on_Si": 0.12, "share_of_its_oxygens_on_Hf": 0.62}}, "Si_O_Si_bridges": 42, "oxygens_on_one_Si": 12, "O_O_bonds": 0}, "structure_from_the_learned_potentials": {"cell_angstrom": [10.5, 10.5, 29.0], "elements": "Si Si O O Si O Si O Si Si O O O O O O Si O O Si O O Si O O O O O Si O O O O Si O O Si Si O O Si O Si Si O O Si Si O O O O O O Si O O O O O O O Si O O Si O Si Si O O Si O O O Hf Hf O Hf Hf O Hf Hf O O O O O O Hf O O O O O O O O O Hf Hf O O O Hf Hf O O O Hf O O O O Hf O Hf O O Hf Hf O Hf Hf Hf Hf O O O O O Hf O Hf O O O O O Hf O O O Hf O V O Sc O O O O O Sc V O O O Sc Sc O O Sc O O Sc", "tags": "1010111100011110001000011011000000011001111000111010100111000110000100011122122211121221221112212221211211121222212111221211212111222211212111221111111111111111111111", "positions_angstrom": [[10.14, 4.03, 11.57], [3.743, 7.962, 6.134], [2.93, 6.199, 15.904], [6.683, 7.696, 8.029], [8.36, 6.23, 10.971], [1.296, 7.865, 9.46], [7.051, 10.306, 12.112], [2.725, 5.628, 9.192], [7.82, 4.75, 7.187], [2.595, 2.684, 7.463], [5.491, 1.182, 6.3], [2.668, 7.833, 17.926], [6.972, 6.297, 13.964], [6.747, 0.977, 13.207], [6.163, 10.263, 10.714], [7.615, 5.301, 8.705], [2.109, 6.927, 8.443], [10.08, 1.79, 8.299], [6.775, 6.586, 10.519], [6.416, 6.373, 8.913], [4.412, 10.348, 8.262], [3.906, 3.559, 7.782], [4.159, 0.345, 6.726], [8.645, 0.35, 11.913], [6.956, 8.888, 12.901], [9.396, 4.462, 7.023], [2.603, 3.103, 11.928], [4.254, 1.454, 10.544], [6.806, 7.455, 6.417], [1.114, 6.364, 7.311], [6.284, 1.548, 8.796], [2.072, 2.208, 8.899], [2.573, 7.153, 5.281], [4.028, 4.717, 8.903], [5.128, 5.672, 8.25], [0.813, 5.001, 12.146], [10.177, 7.965, 9.471], [6.64, 1.864, 7.231], [7.368, 5.939, 6.161], [3.476, 5.361, 12.962], [2.479, 7.664, 16.311], [8.652, 4.707, 11.434], [10.141, 10.315, 11.382], [9.496, 8.738, 6.489], [3.752, 9.564, 5.834], [1.523, 3.654, 6.79], [4.106, 2.872, 11.348], [0.576, 2.11, 9.513], [4.514, 4.069, 10.294], [0.493, 5.216, 5.094], [8.706, 7.174, 12.221], [6.892, 3.44, 6.954], [5.114, 3.072, 12.603], [9.544, 8.254, 8.05], [1.056, 6.641, 5.719], [9.544, 6.574, 9.935], [9.68, 9.179, 10.363], [0.479, 0.943, 10.608], [3.296, 7.754, 7.698], [2.926, 1.389, 6.572], [8.011, 1.134, 6.834], [0.102, 3.517, 10.113], [2.166, 4.407, 12.881], [10.473, 7.84, 5.536], [5.292, 7.533, 5.801], [9.605, 1.288, 6.805], [10.063, 10.273, 6.424], [5.241, 0.587, 9.576], [0.107, 3.94, 6.086], [7.954, 8.522, 5.947], [10.096, 2.412, 5.697], [7.829, 7.621, 13.492], [8.261, 4.542, 19.621], [8.359, 9.52, 19.835], [1.801, 4.056, 22.089], [8.52, 0.555, 23.471], [6.49, 2.267, 18.072], [4.519, 7.561, 21.896], [3.274, 0.557, 23.481], [5.935, 2.307, 22.371], [0.94, 8.053, 15.789], [4.206, 0.507, 19.745], [8.667, 1.932, 13.742], [9.771, 4.059, 21.885], [5.186, 4.112, 15.145], [9.77, 0.558, 21.889], [4.57, 2.31, 23.847], [8.144, 9.258, 17.02], [4.52, 0.561, 21.893], [0.687, 5.807, 22.371], [9.451, 2.913, 15.526], [10.37, 4.163, 18.12], [6.948, 1.605, 16.137], [9.768, 7.558, 21.886], [1.8, 7.559, 22.091], [7.555, 6.402, 16.631], [9.818, 2.31, 23.845], [7.378, 9.308, 23.895], [7.377, 5.803, 23.9], [9.262, 7.506, 16.529], [5.934, 9.307, 22.373], [0.014, 2.476, 20.211], [9.832, 5.574, 15.764], [2.127, 2.307, 23.906], [9.577, 7.761, 19.878], [9.648, 0.657, 19.742], [3.14, 2.195, 19.829], [2.128, 9.308, 23.906], [3.072, 9.317, 19.929], [3.272, 7.557, 23.483], [7.049, 0.557, 22.079], [4.52, 4.065, 21.895], [1.8, 0.557, 22.093], [2.258, 3.481, 16.985], [0.687, 2.307, 22.374], [5.662, 0.34, 18.256], [7.986, 4.688, 15.538], [5.684, 5.701, 20.236], [9.819, 9.303, 23.845], [8.523, 7.554, 23.472], [0.613, 3.964, 16.042], [7.376, 2.305, 23.894], [4.048, 7.457, 19.705], [6.767, 5.622, 18.5], [0.686, 9.306, 22.374], [4.061, 3.949, 19.892], [7.05, 4.057, 22.081], [0.091, 5.82, 20.23], [2.958, 0.241, 17.733], [10.48, 0.269, 17.976], [7.046, 7.555, 22.087], [3.272, 4.057, 23.482], [9.818, 5.804, 23.842], [8.523, 4.054, 23.47], [3.116, 5.697, 19.742], [0.39, 9.396, 20.262], [4.569, 5.808, 23.857], [5.728, 2.342, 20.079], [2.126, 5.808, 23.902], [6.774, 9.043, 18.606], [8.954, 8.116, 14.586], [7.911, 7.203, 19.019], [4.571, 9.31, 23.852], [5.932, 5.805, 22.378], [7.397, 3.49, 13.996], [9.914, 4.223, 19.723], [4.162, 1.19, 15.309], [0.262, 9.502, 14.454], [9.942, 2.77, 12.563], [8.246, 1.543, 18.573], [10.457, 7.843, 18.127], [3.415, 8.896, 15.672], [5.057, 4.099, 18.094], [8.817, 0.676, 16.7], [3.079, 0.108, 16.015], [7.394, 3.99, 17.285], [0.5, 9.737, 12.581], [1.674, 3.968, 14.364], [1.509, 9.391, 18.538], [5.708, 2.176, 14.53], [5.615, 9.227, 20.272], [9.342, 0.356, 14.79], [3.751, 4.534, 16.482], [1.565, 0.338, 15.351], [5.477, 7.429, 18.251], [5.348, 4.977, 13.38]]}, "structure_after_r2SCAN": {"cell_angstrom": [10.5, 10.5, 29.0], "elements": "Si Si O O Si O Si O Si Si O O O O O O Si O O Si O O Si O O O O O Si O O O O Si O O Si Si O O Si O Si Si O O Si Si O O O O O O Si O O O O O O O Si O O Si O Si Si O O Si O O O Hf Hf O Hf Hf O Hf Hf O O O O O O Hf O O O O O O O O O Hf Hf O O O Hf Hf O O O Hf O O O O Hf O Hf O O Hf Hf O Hf Hf Hf Hf O O O O O Hf O Hf O O O O O Hf O O O Hf O V O Sc O O O O O Sc V O O O Sc Sc O O Sc O O Sc", "tags": "1010111100011110001000011011000000011001111000111010100111000110000100011122122211121221221112212221211211121222212111221211212111222211212111221111111111111111111111", "positions_angstrom": [[10.031, 3.988, 11.592], [3.743, 7.962, 6.134], [2.707, 6.462, 15.768], [6.683, 7.696, 8.029], [8.316, 6.242, 10.982], [1.279, 7.861, 9.458], [6.884, 10.345, 12.079], [2.723, 5.629, 9.18], [7.82, 4.75, 7.187], [2.595, 2.684, 7.463], [5.491, 1.182, 6.3], [2.115, 7.951, 17.875], [6.717, 6.345, 13.849], [6.516, 0.985, 13.178], [6.032, 10.28, 10.678], [7.615, 5.301, 8.705], [2.109, 6.927, 8.443], [10.08, 1.79, 8.299], [6.732, 6.582, 10.512], [6.416, 6.373, 8.913], [4.412, 10.348, 8.262], [3.906, 3.559, 7.782], [4.159, 0.345, 6.726], [8.464, 0.38, 11.85], [6.745, 8.892, 12.777], [9.396, 4.462, 7.023], [2.414, 3.093, 11.957], [4.144, 1.49, 10.482], [6.806, 7.455, 6.417], [1.114, 6.364, 7.311], [6.284, 1.548, 8.796], [2.072, 2.208, 8.899], [2.573, 7.153, 5.281], [4.028, 4.717, 8.903], [5.128, 5.672, 8.25], [0.638, 4.958, 12.284], [10.159, 7.983, 9.486], [6.64, 1.864, 7.231], [7.368, 5.939, 6.161], [3.302, 5.325, 13.001], [2.127, 7.857, 16.251], [8.573, 4.705, 11.4], [9.996, 10.363, 11.39], [9.496, 8.738, 6.489], [3.752, 9.564, 5.834], [1.523, 3.654, 6.79], [3.911, 2.869, 11.33], [0.564, 2.112, 9.526], [4.412, 4.082, 10.33], [0.493, 5.216, 5.094], [8.601, 7.183, 12.247], [6.892, 3.44, 6.954], [4.881, 3.029, 12.598], [9.544, 8.254, 8.05], [1.056, 6.641, 5.719], [9.514, 6.604, 9.971], [9.634, 9.2, 10.358], [0.403, 0.951, 10.619], [3.296, 7.754, 7.698], [2.926, 1.389, 6.572], [8.011, 1.134, 6.834], [0.082, 3.514, 10.145], [1.998, 4.371, 12.989], [10.473, 7.84, 5.536], [5.292, 7.533, 5.801], [9.605, 1.288, 6.805], [10.063, 10.273, 6.424], [5.177, 0.629, 9.557], [0.107, 3.94, 6.086], [7.954, 8.522, 5.947], [10.096, 2.412, 5.697], [7.592, 7.649, 13.413], [7.475, 4.576, 19.557], [7.632, 9.599, 19.738], [0.973, 4.17, 22.002], [7.692, 0.669, 23.384], [5.793, 2.36, 18.034], [3.691, 7.675, 21.809], [2.446, 0.672, 23.394], [5.106, 2.421, 22.284], [0.588, 8.239, 15.79], [3.449, 0.644, 19.652], [8.376, 2.022, 13.71], [8.943, 4.174, 21.798], [5.016, 4.234, 15.092], [8.942, 0.672, 21.802], [3.742, 2.425, 23.76], [7.445, 9.3, 16.943], [3.691, 0.675, 21.806], [-0.141, 5.922, 22.284], [9.008, 3.042, 15.476], [9.617, 4.194, 18.049], [6.448, 1.682, 16.069], [8.94, 7.673, 21.799], [0.972, 7.674, 22.004], [6.955, 6.433, 16.554], [8.99, 2.424, 23.758], [6.55, 9.422, 23.808], [6.549, 5.917, 23.813], [8.594, 7.575, 16.495], [5.106, 9.422, 22.286], [-0.769, 2.576, 20.146], [9.318, 5.689, 15.758], [1.299, 2.422, 23.82], [8.835, 7.855, 19.792], [8.929, 0.724, 19.674], [2.401, 2.333, 19.763], [1.3, 9.422, 23.819], [2.317, 9.448, 19.869], [2.444, 7.672, 23.396], [6.221, 0.671, 21.992], [3.692, 4.179, 21.808], [0.971, 0.672, 22.006], [1.713, 4.004, 17.223], [-0.141, 2.421, 22.288], [4.948, 0.443, 18.135], [7.449, 4.674, 15.535], [4.907, 5.811, 20.12], [8.991, 9.418, 23.758], [7.695, 7.668, 23.385], [0.073, 4.151, 16.172], [6.548, 2.419, 23.807], [3.337, 7.576, 19.624], [6.016, 5.704, 18.379], [-0.142, 9.421, 22.287], [3.276, 4.122, 19.71], [6.222, 4.172, 21.994], [-0.72, 5.897, 20.136], [2.249, 0.417, 17.72], [9.805, 0.334, 17.91], [6.218, 7.67, 22.0], [2.444, 4.171, 23.395], [8.99, 5.919, 23.755], [7.694, 4.169, 23.383], [2.338, 5.866, 19.748], [-0.351, 9.482, 20.174], [3.741, 5.922, 23.77], [4.975, 2.435, 19.972], [1.298, 5.922, 23.815], [6.039, 9.131, 18.524], [8.59, 8.223, 14.575], [7.181, 7.273, 18.958], [3.743, 9.424, 23.765], [5.104, 5.919, 22.292], [7.073, 3.554, 13.855], [9.121, 4.293, 19.678], [3.673, 1.606, 15.497], [-0.132, 9.618, 14.498], [9.77, 2.73, 12.564], [7.526, 1.58, 18.531], [9.796, 7.913, 18.059], [3.036, 9.175, 15.716], [4.396, 4.213, 17.954], [8.158, 0.689, 16.664], [2.61, 0.367, 16.041], [6.786, 4.031, 17.254], [0.278, 9.811, 12.647], [1.59, 4.025, 14.558], [0.807, 9.446, 18.442], [5.337, 2.191, 14.49], [4.859, 9.33, 20.169], [8.916, 0.446, 14.814], [3.173, 4.586, 16.068], [1.157, 0.567, 15.264], [4.796, 7.523, 18.142], [5.212, 4.968, 13.271]]}, "run_times": ["melt and quench of 2 cells with the learned potential PET-MAD, 64 runs (166 atoms): 2,687 to 6,491 s each on 4 vCPUs (AMD EPYC, Intel Xeon).", "r²SCAN relaxation, 128 runs (166 atoms): 112 to 1,077 s each on 16 vCPUs (AMD EPYC, Intel Xeon).", "HSE06 single point, 4 runs (166 atoms): 555 to 1,062 s each on 16 vCPUs (AMD EPYC, Intel Xeon)."]}